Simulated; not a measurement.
{"formula": "Ca3NiAu", "space_group": "C2/m", "property": "Mössbauer parameters", "of": {"nucleus": "197Au"}, "method": {"name": "r²SCAN", "program": "dft", "known_error": "Those of linear gold(I) were 11 to 38% too small, and those of square-planar gold(III) up to 1.9 mm/s off, most of all where the measured one is near zero."}, "notes": ["Spin–orbit coupling is left out, which can move the gradients at and beside Au. In our tests it moved some heavy elements' by next to nothing, and Bi's in Bi₂Se₃ by over half.", "The line was fitted to shifts from −1.47 to +2.45 mm/s, so one outside that range may be further off."], "values": {"sites": {"Au": {"isomer_shift_mm_per_s": null, "quadrupole_splitting_mm_per_s": -1.5, "Vzz_1e21_V_per_m2": -13.7, "asymmetry": 0.45, "Vzz_axis": "along a"}}}, "structure": {"cell": {"a": 15.811, "b": 4.023, "c": 8.306, "beta": 91.88}, "sites": [["Ca", "4i", 0.0548, 0, 0.1853], ["Ca", "4i", 0.242, 0, 0.8109], ["Ca", "4i", 0.3923, 0, 0.4372], ["Ni", "4i", 0.2209, 0, 0.4523], ["Au", "4i", 0.4029, 0, 0.073]], "relaxed_in": "r²SCAN", "starting_structure": "a calculated one from the Alexandria database"}, "ground_state": {"method": "r²SCAN", "program": "dft", "energy_above_hull_meV_per_atom": 61, "magnetic_order": "none"}, "notes_on_the_results": {"notes": ["The parameters are for atoms at rest. Velocities are for the γ ray of 77.3 keV. The splitting has the sign of eQVzz, for the ground level's tabulated quadrupole moment Q of +547 mb (Stone, IAEA, INDC(NDS)-0833, 2021).", "At Au the isomer shift comes out as +6.80 mm/s.", "By Löwdin's projections in the DFT code, Au's d orbitals hold 9.71 electrons, and dxy + dx²−y² − (dxz + dyz)/2 − dz² is 0.00, with z along the axis of Vzz. These counts move charge from anions to cations, so they compare only between sites with like neighbours, and to about 0.03 electron. A positive imbalance makes Vzz more positive, but uneven p orbitals, which aren't counted, often outweigh it.", "The isomer shift is against a source in Pt, from the density at the nucleus by a straight line that is fitted to the measured shifts of 12 sites. It misses those by nearly a fifth of their range, so the shift isn't given as a value."]}, "run_times": {"this_property": ["r²SCAN single point with electric field gradients (10 atoms, 1,470 k-points): 42 s on 16 vCPUs (Intel Xeon).", "r²SCAN single point with electric field gradients on a coarser k-mesh as a check (10 atoms, 768 k-points): 1.8 min on 4 vCPUs (Intel Xeon).", "r²SCAN single point (10 atoms, 384 k-points): 23 s on 16 vCPUs (AMD EPYC).", "Together these used 25 vCPU-minutes."]}}